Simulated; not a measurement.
{"formula": "Ag3Sb3O6(PO4)2", "space_group": "P2_1/c", "property": "refractive index and optical absorption", "method": {"name": "r²SCAN by independent particles, moved to HSE06's gap, without excitons, local fields, phonons or spin–orbit coupling", "program": "dft", "known_error": "In our tests on 54 crystals with direct gaps over 1.2 eV, it missed the refractive index measured below the gap by 3% on average, while Abbe numbers were about a quarter too high, and absorption near the edge was often only half the measured."}, "notes": ["If p, d or f levels of Sb form a band edge, spin–orbit coupling mixes them, which can brighten a weak or forbidden transition, though not one that parity forbids, and can shrink the spread between polarisations.", "The onsets share the error of HSE06's gap. In our tests on 80 compounds of Cu or Ag, HSE06 missed the measured gap by 0.35 eV on average, and was usually too narrow.", "The remaining notes are on the crystal's structure and ground state.", "r²SCAN puts Cu's and Ag's filled d levels too high, so such a compound's gap is typically 0.8 to 1.5 eV too narrow, and can close."], "values": {"refractive_index_at_long_wavelengths": 1.87, "electronic_permittivity": 3.48, "refractive_index_at_589_nm": 1.9, "refractive_index_at_589_nm_by_polarisation": {"at 4° from a": 1.88, "along b": 1.91, "nearly perpendicular to the ab plane": 1.92}, "birefringence_at_long_wavelengths": 0.032, "birefringence_at_589_nm": 0.038, "abbe_number": null, "onset_of_direct_absorption_at_1_per_μm_eV": 3.12, "onset_above_band_gap_eV": 0.75, "onset_of_direct_absorption_at_10_per_μm_eV": 5.31, "direct_absorption_at_589_nm_per_μm": 0, "efficiency_of_an_ideal_solar_cell_0.5_μm_thick_by_direct_absorption_percent": 5.1}, "structure": {"cell": {"a": 6.328, "b": 7.31, "c": 12.485, "beta": 108.57}, "sites": [["Ag", "2a", 0, 0, 0], ["Ag", "4e", 0.4526, 0.2016, 0.0584], ["Sb", "2c", 0, 0, 0.5], ["Sb", "4e", 0.0248, 0.2361, 0.2531], ["P", "4e", 0.418, 0.7249, 0.1668], ["O", "4e", 0.0371, 0.705, 0.9063], ["O", "4e", 0.072, 0.0104, 0.8021], ["O", "4e", 0.1182, 0.1759, 0.416], ["O", "4e", 0.2995, 0.7305, 0.7558], ["O", "4e", 0.3163, 0.5436, 0.1048], ["O", "4e", 0.3403, 0.1821, 0.26], ["O", "4e", 0.3986, 0.6201, 0.5854]], "relaxed_in": "r²SCAN", "starting_structure": "a guess, made by putting other elements into another crystal's structure, and relaxing or resizing it with learned potentials"}, "ground_state": {"method": "r²SCAN", "program": "dft", "energy_above_hull_meV_per_atom": 0, "magnetic_order": "none"}, "notes_on_the_results": {"notes": ["Every transition is moved up by 1.17 eV, which makes the least direct gap 2.38 eV, as in HSE06. That is also its band gap, to within 0.02 eV.", "The transition across r²SCAN's least direct gap, at Γ, is forbidden or nearly so: its Kane energy 2|p|²/m is under 0.01 eV. The first transition at that point whose mean Kane energy is 1 eV or more lies 2.39 eV higher.", "Direct absorption that is under 1 per μm, but can still matter in a thick piece, begins at the least direct gap of 2.38 eV.", "Some polarisation reaches 1 per μm at 2.98 eV, and at 3.49 eV all of them do, a spread of 0.51 eV. The first polarisation lies along b and the last at 5° from a, 90° apart.", "The mean index rises by 0.0386 from 656 to 486 nm, for an Abbe number of 23.4, which doesn't count, since the crystal absorbs at or near those wavelengths.", "Sunlight (AM1.5G) offers 7.9 mA/cm² above the band gap of 2.37 eV, of which a film 500 nm thick on a mirror, with no reflection at its front, absorbs 2.7. With only the radiative loss of a perfect absorber with that gap, a film's efficiency would be 5.1%."]}, "run_times": {"this_property": ["HSE06 single point with band energies (44 atoms, 30 k-points, bands at 7 k-points): 39 s on 32 vCPUs (AMD EPYC).", "r²SCAN single point with independent-particle optics (44 atoms, 36 k-points, 18-point k-mesh for the optics, 318 bands, k·p interpolation between the k-points): 51 s on 16 vCPUs (AMD EPYC).", "r²SCAN single point with independent-particle optics (44 atoms, 36 k-points, 1 k-point for the optics, 55 empty bands): 36 s on 16 vCPUs (AMD EPYC).", "Together these used 44 vCPU-minutes."]}}